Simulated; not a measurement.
{"step": "SiH4* → SiH3* + H*", "covered_by": "Cl*, 7 in the cell, or 7.0 a nm²", "face": "Rh(111)", "about": "Part of a network of reactions for the thermal atomic layer deposition of Rh on itself. The slab was cut from the crystal at rev-vdW-DF2's lattice (a = 3.811 Å), and is 6.6 Å thick, with its lowest 50% of atoms held. In rev-vdW-DF2's tests of this slab with Cl, CO and an adatom, a finer k-mesh than the energies' moved an energy of adsorption by up to 0.01 eV (0.6%), a wider cell (where the site was the same) by 0.04 eV (2.1%), and more held layers by 0.06 eV (3.0%), where the percentages are of those energies' mean size. The clean slab has no moment in rev-vdW-DF2, but r²SCAN+rVV10 has a magnetic state that is 3 meV an atom lower, which isn't used.", "method": "Plane-wave PAW DFT in our DFT code. rev-vdW-DF2 made the structures and vibrations, from starts that learned potentials proposed, and r²SCAN+rVV10, optB88-vdW and RPBE are single points on those structures. optB88-vdW is close kin to rev-vdW-DF2, so their agreement shows little. RPBE has no dispersion, so it binds large fragments too weakly, to the slab and to each other. A star marks what is adsorbed. Energies are electronic, with no zero-point energy unless they say so. PET-MAD ran with D3 dispersion. The slab is Rh64, with its lowest 32 atoms held, in a cell of 1.01 nm² by 22.5 Å, with a dipole correction. Its k-mesh is 2×2 shifted for structures and 3×3 shifted for energies, which are extrapolated from a Gaussian smearing of 0.2 eV. Each energy had a search for lower electronic states. rev-vdW-DF2's also tested for a magnet, and the other methods have spin only where it found one. In a bond or a structure the slab's atoms are marked (s) and the layer's (l), and z is from the slab's highest atom under the layer alone. Atoms count as bonded within 1.22 times the sum of their covalent radii plus 0.1 Å, and hollows of different stacking aren't told apart. Wavenumbers are with the slab held still, so by the reduced mass the stretch of a bond to one of its atoms is too low, by up to about half where that atom is much the lighter. The layer is held still too, so the stretch of a heavy atom's bond to one of its light atoms can be several times too low. The layer's copies are spectators, and whatever the equation names is added to them. Every structure has that same count, which stay whole on the slab but are arranged anew, and its energy is taken against the layer alone, as its own search arranged it, which needn't be the lowest way. What is added can squeeze the spectators into the rest of a small cell, which can cost more than on a wide face at this coverage. Only a metal atom that is added, bare or in a complex, may bond to spectators, and not if one of its ligands is their like. Any other bond to one counts as another species, and so as another step. Whether such a layer would form, or last at a process's temperature, isn't tested here. Each reactant and product is at its lowest found, in a cell of its own with the whole layer. But SiH4* was sought by landing the free molecule, so a lower form may lie behind a barrier. A path may pass through such a form, and the values still count from the given one.", "the_layer_alone_in_rev-vdW-DF2": {"copies_by_their_bonds": {"Cl to 2 Rh": 5, "Cl to 3 Rh": 2}}, "search": "The learned potential PET-MAD began 18 scans and 40 guesses with the bonds half made, tried tops in 32 further arrangements of the spectators, and refined the lowest. DFT tried 3 of its lowest paths, and a lower one may exist. Moves between sites, of the spectators too, are taken to be faster than the step.", "known_errors": ["Against 15 barriers of small molecules on Ru, Rh, Ir and NiAl, derived from measurements (three are those of functionals that match molecular beams, one of them RPBE), the mean absolute error was 0.41 eV (46% of the mean size) in rev-vdW-DF2, 0.50 (55%) in r²SCAN+rVV10, 0.35 (39%) in optB88-vdW and 0.16 (18%) in RPBE. On average rev-vdW-DF2 put the 7 from the gas 0.56 eV (77%) too low, the 5 splittings on the surface 0.29 eV (31%) too low and the 3 recombinations 0.28 eV (22%) too high. In rev-vdW-DF2, 29 differences between them of over 0.2 eV (0.87 on average) were 58% off, and 86% had the right sign. So rev-vdW-DF2 missed our pass mark (0.2 eV and 25%, with differences under 50% off and 85% right in sign). RPBE met it. Trends between faces are barely tested. No measured case had a halogen, a precursor or a large ligand, or was on Mo or a silicide.", "That check is of clean faces. Among spectators only two values were checked, water's binding among O on Ru and CO's barrier to burning among O on Rh (with 0.44 of a layer, against the measured 0.5), and the mean absolute error was 0.18 eV (20% of the mean size) in rev-vdW-DF2, 0.33 (37%) in r²SCAN+rVV10, 0.18 (21%) in optB88-vdW and 0.27 (30%) in RPBE. These are too few for a pass.", "A lower arrangement may exist. A fragment that is no step's reactant has seldom had such a start.", "Of 161 random states and tops on covered faces, a search twice as long from another seed found one lower by over 0.1 eV for 29 (18%), by 1.12 eV at most, and only a higher one for 25. It found one for 1 of the 2 that had none.", "In 14 random cases with no spin in the narrower cells, VASP's r²SCAN+rVV10 gave the saddles' heights over their two ends within 0.008 eV of this program's on average (1.0% of their mean size), and 0.04 eV at worst."], "outcome": "The top is a saddle that was converged on DFT's forces, with a negative curvature along its mode. DFT relaxations from its two sides gave the structures before and after it. Those could stop at 0.05 eV/Å, so either may be a shelf and no true minimum.", "top_above_the_reactants_eV": {"covered": {"rev-vdW-DF2": 0.02, "r²SCAN+rVV10": 0.04, "optB88-vdW": 0.03, "RPBE": 0.05, "range": "0.03 eV, of values near zero (0.02 eV without RPBE)"}}, "top_above_the_free_molecule_eV": {"covered": {"rev-vdW-DF2": -1.09, "r²SCAN+rVV10": -1.32, "optB88-vdW": -0.92, "RPBE": -0.16, "range": "1.16 eV, 133% of their mean size (0.40 eV without RPBE)", "signs": "agree"}}, "top_above_the_products_eV": {"covered": {"rev-vdW-DF2": 0.16, "r²SCAN+rVV10": 0.25, "optB88-vdW": 0.09, "RPBE": 0.04, "range": "0.21 eV, 156% of their mean size (0.16 eV without RPBE)"}}, "reaction_energy_eV": {"covered": {"rev-vdW-DF2": -0.14, "r²SCAN+rVV10": -0.21, "optB88-vdW": -0.06, "RPBE": 0.0, "range": "0.21 eV, 205% of their mean size (0.15 eV without RPBE)", "signs": "too near zero to tell"}}, "entrance": "PET-MAD pressed the molecule through the layer onto the slab and lifted it off in several ways, and DFT relaxed only the highest point of the lowest one or two, with the height of its centre held and springs that keep its bonds from stretching far, which can raise it. A point whose layer then moved by over 0.8 Å is passed over, so the easiest way in may be lower. It lay 3.9 Å from the slab, and at -0.10 eV against the free molecule in rev-vdW-DF2. So no clear barrier over the gas was seen, but the potential may hide one further in. The layer moved by up to 0.3 Å in that relaxation, so a point further in may lie higher.", "rates": {"about": "By transition-state theory, at kT/h over the highest in free energy of the top and the two sides, with no tunnelling, diffusion or count of equivalent paths. Where two fragments meet, a constant is per site, and is to be multiplied by both coverages. The adsorbate's atoms vibrate harmonically on a rigid slab, with imaginary modes and those under 50 cm⁻¹ raised to that, which understates the entropy of what is loosely bound. They leave out the layer's own vibrations and the entropy of its arrangements.", "°C": [200, 300, 400], "forward": {"rev-vdW-DF2_zero_point_change_to_the_top_eV": -0.02, "rev-vdW-DF2_prefactor_over_the_top_at_300_°C_per_s": "5.8e+12", "log10_rate_constant_per_s": {"rev-vdW-DF2": [12.7, 12.8, 12.8], "r²SCAN+rVV10": [12.6, 12.6, 12.7], "optB88-vdW": [12.7, 12.7, 12.7], "RPBE": [12.4, 12.5, 12.5], "range": [0.3, 0.3, 0.3], "range_without_RPBE": [0.1, 0.2, 0.1]}}, "backward": {"rev-vdW-DF2_zero_point_change_to_the_top_eV": -0.04, "rev-vdW-DF2_prefactor_over_the_top_at_300_°C_per_s": "1.6e+13", "log10_rate_constant_per_s": {"rev-vdW-DF2": [11.8, 12.1, 12.3], "r²SCAN+rVV10": [10.8, 11.3, 11.7], "optB88-vdW": [12.6, 12.7, 12.9], "RPBE": [13.0, 13.1, 13.1], "range": [2.2, 1.8, 1.4], "range_without_RPBE": [1.8, 1.4, 1.2]}}, "from_the_gas": {"about": "Of an ideal gas that is trapped at every collision, and then either leaves or takes this step, on 15 sites a nm². It assumes a free way to where the path begins, which may be a ready hole in the layer, so the real chance may be orders of magnitude lower.", "collisions_per_site_and_s_at_10_Pa": [14000.0, 13000.0, 12000.0], "log10_chance_per_collision_if_the_way_in_is_free": {"rev-vdW-DF2": [0.0, 0.0, 0.0], "r²SCAN+rVV10": [0.0, 0.0, 0.0], "optB88-vdW": [0.0, 0.0, 0.0], "RPBE": [-1.2, -1.4, -1.6], "range": [1.2, 1.4, 1.6], "range_without_RPBE": [0.0, 0.0, 0.0]}}}, "in_rev-vdW-DF2": {"apart": {"SiH4*": "Si to 3 Rh; H to 1 Rh (×3)", "H*": "H to 3 Rh", "SiH3*": "Si to 3 Rh; H to 1 Rh (×2)"}, "along_the_path": {"before": {"eV_against_the_top_on_the_structures_mesh": -0.02, "parting_Si1–H2_Å": 1.85, "bonded": "Si to 3 Rh; H to 1 Rh (×3)"}, "top": {"eV_against_the_top_on_the_structures_mesh": 0.0, "parting_Si1–H2_Å": 2.17, "bonded": "Si to 3 Rh; H to 1 Rh (×3)"}, "after": {"eV_against_the_top_on_the_structures_mesh": -0.13, "parting_Si1–H2_Å": 2.73, "bonded": "Si to 3 Rh; H to 3 Rh; H to 1 Rh (×2)"}}, "at_the_top": {"bonds_to_the_slab_Å": {"Si1–Rh(s)": [2.29, 2.34, 2.35], "H2–Rh(s)": [1.59], "H4–Rh(s)": [1.64], "H5–Rh(s)": [1.64]}, "own_bonds_Å": {"Si1–H3": 1.49, "Si1–H4": 1.78, "Si1–H5": 1.82}, "bader_charge_e": 0.85, "bader_charges_e": {"Si1": 1.91, "H2": -0.02, "H3": -0.58, "H4": -0.26, "H5": -0.2}, "work_function_eV": {"the_layer_alone": 5.65, "with_it": 5.95}, "wavenumbers_cm-1": "256i 185 219 355 366 386 452 534 548 762 869 1767 1784 1941 2191", "to_the_nearest_spectators_Å": ["H5–Cl(l) 2.57", "H2–Cl(l) 2.57", "H4–Cl(l) 2.88"], "structure_Å": "Si1 0.00 0.00 1.74; H2 -0.49 -2.10 1.46; H3 0.00 -0.11 3.22; H4 -1.50 0.96 1.64; H5 1.45 1.10 1.66; Rh(s) 0.00 -1.55 0.05; Rh(s) -1.36 0.83 0.01; Rh(s) 1.39 0.84 0.05; Cl(l) 3.93 0.96 2.35; Cl(l) 1.21 -3.82 2.36; Cl(l) -4.01 2.36 1.80"}}, "doubts": ["Some of these results are doubtful; see the notes after them."], "notes_on_the_results": {"doubts": ["In rev-vdW-DF2 4 of 6 starts of SiH4* didn't stay as they were. The lowest of those became SiH3* + H*, 0.47 eV below the given state, which may be short-lived.", "On PET-MAD 18 of 56 starts of SiH4* broke up, so it may split where it reaches the slab, as most of those starts put it in a ready hole in the layer. Its state is only the lowest that stayed whole.", "In rev-vdW-DF2 3 of 5 starts of SiH3* didn't stay as they were. The lowest of those bonded to a spectator, or changed or pushed off one, 0.48 eV below the given state, which may be short-lived."]}, "run_times": ["a search for a fragment's layers with the learned potential PET-MAD (80 atoms): 1,320 s on 16 vCPUs (AMD EPYC).", "anneals by molecular dynamics, and relaxations with a learned potential, and not DFT (71 atoms): 82 s on one shared H100.", "relaxations with a learned potential, and not DFT (71 atoms): 2 s on one shared H100.", "rev-vdW-DF2 relaxation of a slab in our DFT code, 4 runs (71 atoms): 32 to 49 s each on 16 vCPUs (AMD EPYC).", "rev-vdW-DF2 single point on a slab in our DFT code, with a search for lower electronic states, 3 runs (71 to 76 atoms): 17 to 783 s each on 16 vCPUs (AMD EPYC, Intel Xeon).", "a search for a fragment's poses with the learned potential PET-MAD (69 atoms): 144 s on 16 vCPUs (AMD EPYC).", "a search for a fragment's poses among spectators with the learned potential PET-MAD (76 atoms): 387 s on 16 vCPUs (AMD EPYC).", "a search for a step's saddles with the learned potential PET-MAD (76 atoms): 768 s on 16 vCPUs (Intel Xeon).", "rev-vdW-DF2 search for a saddle and its ends in our DFT code, with the learned potential PET-MAD choosing the steps (76 atoms): 476 s on 16 vCPUs (AMD EPYC).", "r²SCAN+rVV10 single point on a slab in our DFT code, with a search for lower electronic states, 2 runs (71 to 76 atoms): 145 to 224 s each on 16 vCPUs (AMD EPYC, Intel Xeon).", "optB88-vdW single point on a slab in our DFT code, with a search for lower electronic states, 2 runs (71 to 76 atoms): 63 to 103 s each on 16 vCPUs (AMD EPYC, Intel Xeon).", "RPBE single point on a slab in our DFT code, with a search for lower electronic states, 2 runs (71 to 76 atoms): 42 to 52 s each on 16 vCPUs (AMD EPYC, Intel Xeon).", "rev-vdW-DF2 force constants of an adsorbate by finite differences in our DFT code (76 atoms): 790 s on 16 vCPUs (Intel Xeon)."]}